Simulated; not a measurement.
{"formula": "NaBa4F10", "space_group": "C2/m", "property": "effective masses", "method": {"name": "r²SCAN without spin–orbit coupling or phonons, as the bare bands' conductivity masses, averaged over each edge's carriers at 300 K", "program": "The DFT code and BoltzTraP2 26.3.1"}, "notes": ["A carrier's mass is the harmonic mean over directions.", "The distance to the next band is the least at one k-point, among the states within 0.1 eV of the edge.", "A density-of-states mass is that of one band with both spins which would hold as many carriers.", "The moments are held in their order, which a real crystal may have lost at 300 K. Another order, even of nearly the same energy, can halve or double a heavy mass.", "Values are capped at 50 mₑ. A heavier mass is only rough, and the interpolation's noise can make it far too light.", "Coordinates of k are in the reciprocal axes of the conventional cell.", "The remaining notes are on the crystal's structure and ground state.", "Where the moments lie on non-metals, the gap in r²SCAN can be far narrower than a hybrid functional's.", "r²SCAN can choose the wrong magnetic order, or give one to a crystal that really has none."], "caution": "Some of these results are doubtful; see the notes after them.", "structure": {"cell": {"a": 7.525, "b": 4.374, "c": 16.963, "beta": 96.85}, "sites": [["Na", "2a", 0, 0, 0], ["Ba", "4i", 0.1954, 0, 0.6067], ["Ba", "4i", 0.4138, 0, 0.1804], ["F", "4i", 0.0654, 0, 0.1301], ["F", "4i", 0.1529, 0, 0.447], ["F", "4i", 0.238, 0, 0.7653], ["F", "4i", 0.3757, 0, 0.0115], ["F", "4i", 0.4561, 0, 0.339]], "relaxed_in": "r²SCAN", "starting_structure": "a calculated one from the Alexandria database"}, "values": {"electron_mass_mₑ": 5.2, "electron_masses_by_direction_mₑ": {"along a": 2.8, "along b": 4.6, "normal to the ab plane": "over 50"}, "electron_density_of_states_mass_mₑ": 2.6, "effective_density_of_conduction_states_at_300_K_per_cm3": 1.1e+20, "conduction_bottom_at": "zone-boundary point k = (1, 0, −0.5)", "distance_to_the_next_conduction_band_of_its_spin_eV": "over 5", "distance_to_the_conduction_bottom_of_the_other_spin_eV": "over 5", "hole_mass_mₑ": 15, "hole_masses_by_direction_mₑ": {"along a": 9.9, "along b": 10, "normal to the ab plane": "over 50"}, "hole_density_of_states_mass_mₑ": 31, "effective_density_of_valence_states_at_300_K_per_cm3": 4.2e+21, "valence_top_at": "near k = (0.27, 0.2, −0.5)", "distance_to_the_next_valence_band_of_its_spin_eV": 0.0, "distance_to_the_valence_top_of_the_other_spin_eV": 0.0}, "ground_state": {"method": "r²SCAN", "program": "dft", "energy_above_hull_meV_per_atom": 12, "magnetic_order": "ferromagnetic", "kind_of_order_is_decided_in_this_method": false}, "notes_on_the_results": {"notes": ["Electrons, whose edge lies at the zone-boundary point k = (1, 0, −0.5): 2.81 mₑ along a, 4.61 along b and over 100000 normal to the ab plane, with a harmonic mean of 5.24. Their density-of-states mass, that of one band with both spins which would hold as many carriers as all their valleys do, is 2.63 mₑ. At the edge's own wavevector, the next band of its spin lies 6.19 eV higher. Among the states within 0.1 eV of the edge, that vertical distance is no smaller. The other spin's edge lies about 5.82 eV higher.", "Holes, whose edge lies at a point near k = (0.27, 0.2, −0.5): 9.92 mₑ along a, 10.2 along b and 290 normal to the ab plane, with a harmonic mean of 14.9. Their density-of-states mass, that of one band with both spins which would hold as many carriers as all their valleys do, is 30.5 mₑ. At the edge's own wavevector, the next band of its spin lies 0.03 eV lower. Among the states within 0.1 eV of the edge, that vertical distance falls to zero. The other spin's edge lies at about the same level.", "The gap of these bands, 1.70 eV, is well under HSE06's, 3.49, so their edges may be other states than the real ones, or have other shapes.", "The interpolation failed our checks on a uniform k-mesh of 200 points, so these masses are from one of 507, with any finer points near the band edges.", "The remaining notes are on the crystal's structure and ground state.", "The crystal's relaxation began in space group R-3m with 15 atoms in the primitive cell, and didn't keep that symmetry.", "The magnetic order is undecided, since an order that lay near or below parallel spins in rougher runs has no final run on this structure."], "on_the_method": {"known_error": "We have no test on magnets or on bands as narrow as its electrons' and holes', whose masses depend strongly on the functional, and whose real carriers often hop as small polarons."}}, "run_times": {"this_property": ["r²SCAN single point with band energies, 14 runs (15 atoms, 150 k-points, spin-polarised): from 14 s (bands at 26 k-points) to 52 s (bands at 320 k-points) on 16 vCPUs, summing to 7.5 min.", "BoltzTraP2, band interpolation and Boltzmann transport, 2 runs (15 atoms, 32 bands): 12 s (343 irreducible k-points) and 36 s (1,665 irreducible k-points) on 4 vCPUs (Intel Xeon).", "Together these used 2.0 vCPU-hours."]}}